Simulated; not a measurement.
{"series": "The residual resistivity of ZrN (rock salt) with S on sites of N", "what_changes": "their number", "about": "These values are gathered from the members' own records, and the series may have further members that aren't given here. A pair of members is compared in the methods that have both. The methods disagree on it if two put it in opposite orders, each by more than any stated margin, and it's otherwise too close to tell if one is within that margin. Signs are counted likewise. A percentage is null where the mean size is within the margin. Agreement between methods doesn't show that they're right.", "quantities": [{"quantity": "the residual resistivity, in µΩ·cm", "methods_and_checks": ["The Kubo–Greenwood formula on plane-wave DFT in VASP, with our own extrapolation from an added scattering rate η to none, in three random supercells of about 200 sites, with their atoms at rest after relaxations by a learned potential and then PBEsol. The cells' scatter leaves a value unsure by several per cent or more, in all the methods alike, so close members' order is unsure. We didn't calculate whether a crystal would hold so much disorder. We compared about 680 of our results with about 3 defects for each 100 sites, in PBEsol, with the dilute limit by another method and program, which they needn't match exactly. In hosts with ample carriers, about 530 defects with no spin gave a median of 0.99 times that limit, with four fifths between 0.78 and 1.22 times, and all between 0.3 and 2.5. Another 70 weak scatterers, whose limit is under 5 µΩ·cm, gave 0.8 to 2.3 times, and 34 that were run with spin 0.2 to 1.9. In semimetals and other hosts with few carriers, 46 gave 0.1 to 3.3 times. That leaves out the cases that we call unresolved and ten whose guests lay in another place, and no larger amount was compared. The functionals share these errors, so their spread is no bound on them. This method narrowly passed its lab check on crystals. r²SCAN (or PBEsol, for three with moments) was off by a factor of 1.32 on average, where our limit for passing is 1.35, against the measured residual resistivities of 21 crystals with 2 to 26% of vacancies or solutes. It gave 0.6 to 1.3 times the measured value, but 3.5 times for one nitride whose perfect crystal is unstable. It put in the right order all ten pairs that differ only in amount, and whose measured values differ by over 20%. None had interstitials or exchanged atoms, and none was of NiAl, TiN, Ru, Mo, Rh or Ir."], "members": [{"member": "2.9 for each 100 of all its sites, which is 6% of its N sites", "r²SCAN": 9.4, "PBEsol": 9.1, "LDA": 9.1}, {"member": "12.0 for each 100 of all its sites, which is 24% of its N sites", "r²SCAN": 49.7, "PBEsol": 46.7, "LDA": 46.9}], "agreement": {"margin": 2.0, "all methods": {"on_each_member's_sign": {"agree": 2, "disagree": 0}, "on_each_pair's_order": {"agree": 1, "disagree": 0}}, "PBEsol against r²SCAN": {"on_each_member's_sign": {"agree": 2, "disagree": 0}, "on_each_pair's_order": {"agree": 1, "disagree": 0}, "mean_difference": -1.65, "mean_absolute_difference_as_percent_of_the_mean_size": 5.6, "mean_absolute_difference_in_changes_between_members_as_percent_of_their_mean_size": 6.7}, "LDA against r²SCAN": {"on_each_member's_sign": {"agree": 2, "disagree": 0}, "on_each_pair's_order": {"agree": 1, "disagree": 0}, "mean_difference": -1.55, "mean_absolute_difference_as_percent_of_the_mean_size": 5.2, "mean_absolute_difference_in_changes_between_members_as_percent_of_their_mean_size": 6.2}}}]}